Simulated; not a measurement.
{"formula": "Sc6P2Te3Se", "space_group": "C2/m", "property": "electric field gradients and quadrupole couplings", "method": {"name": "r²SCAN", "program": "dft", "known_error": "In our tests on 74 crystals, 83 quadrupole couplings of various elements lay typically 10% from the measured ones, and within 25% four times in five, though small ones can be far off."}, "notes": ["The gradients are for atoms at rest. Vzz is the tensor's principal value of largest size. A coupling is the size of eQVzz/h, for the isotope's tabulated quadrupole moment Q (Stone, IAEA, INDC(NDS)-0833, 2021). A site's number counts its element's sites in the structure's order.", "Spin–orbit coupling is left out, which can move the gradients at and beside Te. In our tests it moved some heavy elements' by next to nothing, and Bi's in Bi₂Se₃ by over half."], "caution": "Some of these results are doubtful; see the notes after them.", "structure": {"cell": {"a": 17.48, "b": 3.93, "c": 8.049, "beta": 105.03}, "sites": [["Sc", "4i", 0.1659, 0, 0.6215], ["Sc", "4i", 0.1779, 0, 0.0597], ["Sc", "4i", 0.484, 0, 0.2579], ["P", "4i", 0.3321, 0, 0.1641], ["Te", "2a", 0, 0, 0], ["Te", "4i", 0.3372, 0, 0.6645], ["Se", "2c", 0, 0, 0.5]], "relaxed_in": "r²SCAN", "starting_structure": "a calculated one from the Alexandria database"}, "values": {"sites": {"Sc1": {"Vzz_1e21_V_per_m2": 1.73, "asymmetry": 0.07, "Vzz_axis": "towards a neighbouring Se", "isotope": "45Sc", "quadrupole_coupling_size_MHz": 9.22, "highest_NQR_line_MHz": 1.98}, "Sc2": {"Vzz_1e21_V_per_m2": 0.43, "asymmetry": 0.78, "Vzz_axis": "at 76° to its shortest bond (to P)", "isotope": "45Sc", "quadrupole_coupling_size_MHz": 2.29, "highest_NQR_line_MHz": 0.459}, "Sc3": {"Vzz_1e21_V_per_m2": -1.54, "asymmetry": 0.28, "Vzz_axis": "towards a neighbouring P", "isotope": "45Sc", "quadrupole_coupling_size_MHz": 8.22, "highest_NQR_line_MHz": 1.75}, "P": {"Vzz_1e21_V_per_m2": -0.4, "asymmetry": 0.19}, "Te1": {"Vzz_1e21_V_per_m2": 5.6, "asymmetry": 0.04}, "Te2": {"Vzz_1e21_V_per_m2": 5.53, "asymmetry": 0.06}, "Se": {"Vzz_1e21_V_per_m2": -2.39, "asymmetry": 0.83}}}, "ground_state": {"method": "r²SCAN", "program": "dft", "energy_above_hull_meV_per_atom": 27, "magnetic_order": "none"}, "notes_on_the_results": {"notes": ["At P, Te1, Te2 and Se, a coarser mesh of k-points may change the gradient by up to a quarter, or by 0.04 × 10²¹ V/m² where it is small.", "Where the asymmetry is near 1, Vzz's sign and axis say little."]}, "run_times": {"this_property": ["r²SCAN single point with electric field gradients, 2 runs (12 atoms): 16 s (405 k-points) and 29 s (756 k-points) on 16 vCPUs (AMD EPYC)."]}}